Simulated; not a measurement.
{"formula": "Nb3Ni3C", "space_group": "Fd-3m", "property": "phonon-limited electrical resistivity", "method": {"name": "An attempt at harmonic phonons and their coupling to the electrons by linear response in r²SCAN, without spin–orbit coupling, and then at the Boltzmann equation, whose result our own script scales to the converged plasma energy", "program": "dft", "known_error": "In our tests it gave 0.35 to 1.6 times the measured resistivities of 37 compounds, and typically 0.85 times."}, "caution": "Some of these results are doubtful; see the notes after them.", "values": {"resistivity_300K_microohm_cm": null}, "structure": {"origin_choice": 2, "cell": {"a": 11.315}, "sites": [["Nb", "48f", 0.4289, 0.125, 0.125], ["Ni", "16c", 0, 0, 0], ["Ni", "32e", 0.2056, 0.2056, 0.2056], ["C", "16d", 0.5, 0.5, 0.5]], "relaxed_in": "r²SCAN", "starting_structure": "a calculated one from the Materials Project"}, "ground_state": {"method": "r²SCAN", "program": "dft", "energy_above_hull_meV_per_atom": 87, "magnetic_order": "ferromagnetic"}, "notes_on_the_results": {"notes": ["No value is given. The ground state has moments, which a run in PBEsol didn't keep, and this calculation is of the crystal without them.", "Its electrons' mean free path would be only a few atomic spacings, where the Boltzmann equation fails. The run's numbers follow all the same. They may be far off.", "The DFT code relaxed the crystal again in r²SCAN, where its volume is 0.2% smaller. Linear response gave its harmonic phonons and their coupling to the electrons, on a mesh that stands for a supercell 11 Å wide. The electrons' smearing of 0.4 eV, with which the phonons were calculated, can hide a weak charge-density wave. For the sums over the Fermi surface, the phonons and their coupling were interpolated onto a much denser mesh.", "By the Boltzmann equation, phonons give a perfect crystal 247 μΩ cm at 300 K.", "Carriers, in r²SCAN: a plasma energy of 2.41 eV, 1.45 states per eV per atom at the Fermi level, and a root mean square speed of 0.14 × 10⁶ m/s. The density of states is averaged over much less than 0.1 eV, and a mean over that range differs from it.", "Scattering: λ = 1.29, and λ_tr = 1.36 with each collision counted by how much it turns the current. Half of λ_tr comes from phonons under 13.1 meV. The lifetime, by Drude's formula, is 3.41 fs.", "In μΩ cm, the resistivity is 1207 λ_tr over the square of the plasma energy in eV, times 0.96 for how fully 300 K excites the phonons, and times 0.91 for the rest: the current favours the states that scatter least, and the bands change within kT of the Fermi level. With only the temperature and the phonons' excitation changed, as in Ziman's formula, it rises by 0.358% per K at 300 K, and falls to 44.0 μΩ cm at 77 K, where that formula errs high. Half of the resistivity at 77 K comes from phonons under 11.2 meV.", "The mean free path, weighted by the current, is 0.572 nm. That is so short that a real crystal's resistivity would begin to saturate, below this value. A square wire 8 nm wide along an edge of the cubic cell would have 260 μΩ cm, if its walls scatter every electron diffusely. Wires in other directions may differ: in our two tests on cubic metals, they gave up to 7% more in NiAl, and about twice as much in ReO₃.", "By Drude's formula, the resistivity is scaled from the plasma energy on the Fermi surface's mesh to the converged one. The mean free path isn't scaled, and its change with the mesh isn't given. With an eighth of the points on the mesh for the Fermi surface, the resistivity comes out within 1%, and the wire's differs by under 1%. The density of states on the mesh for the Fermi surface is 9% below the converged one, so λ is probably about as much too low. The figure that is given for the states at the Fermi level is the converged one, and not the mesh's. There were 2 runs, in which the phonons' mesh, the k-points and the Fermi surface's mesh stood for supercells of the following widths. At 11, 34 and 90 Å, the Fermi surface wasn't well resolved, and λ was 1.28. The run at 11, 34 and 136 Å gave this result. The phonons' own mesh wasn't refined. At q = (0.5, 0.5, 0.5) in the reciprocal axes of the cell that is given, where a distortion would double the primitive cell, the phonons are merely interpolated, so an instability there could be missed.", "The Fermi level lies on a narrow peak, where the density of states is 34% above its mean over about 0.2 eV either way. The smeared phonons don't feel that peak, and scattering would wash it out, so λ may be too high. Spin fluctuations are left out, and if they are strong here they would add to the resistivity.", "The remaining notes are on the crystal's structure and ground state.", "DFT often gives a metal weak moments that the real one lacks, so this one's may not be real."]}, "run_times": {"this_property": ["r²SCAN single point (28 atoms, 3×3×3 k-mesh): 10 s on 4 vCPUs (AMD EPYC).", "r²SCAN single point (28 atoms, 7×7×7 k-mesh): 13 s on 16 vCPUs (AMD EPYC).", "r²SCAN relaxation (28 atoms, 5×5×5 k-mesh, 6 steps): 16 s on 16 vCPUs (AMD EPYC).", "r²SCAN DFPT electron–phonon coupling with its ground state, Boltzmann resistivity and Eliashberg equations, 2 runs (28 atoms, 108 k-points, 4-point q-mesh): 1.8 h (2,048-point fine k- and q-mesh) and 2.6 h (6,912-point fine k- and q-mesh) on 60 vCPUs (Intel Xeon).", "Together these used 266 vCPU-hours."]}}